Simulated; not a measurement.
{"formula": "MgZn3Se4", "space_group": "P-43m", "property": "a dopant's or impurity's charge states, levels and formation energy", "of": {"defect": "Ge on Mg's site"}, "series": ["Guests on Mg's site in MgZn3Se4 (P-43m)", "Ge on Mg's site in different crystals"], "results": {"r²SCAN": {"method": {"name": "r²SCAN supercell at one k-point, searched from several starting structures in PBEsol, corrected for its size, and set against HSE06's band edges, with the energies of the states that are stable or nearly so from a larger supercell of 96 atoms", "program": "VASP 6.6.1 for the supercells and the alignment of the band edges, and our DFT code for the host's permittivities, gap in HSE06 and competing phases, with our own scripts for the search, the relaxations and the size correction", "known_error": "As it's run here, against 16 measured levels of s and p elements on a site (12 in Si or Ge), this method was 0.09 eV off on average, or 7% of the gap (34% at worst), where guessing mid-gap is 31% off. That passed our mark. It gave no value for 2 more. The tests of the method as it's run here weren't blind: the calculation, and our rules for which values count, were refined after results on those cases had been seen, though nothing was fitted to them. Formation energies were checked only for 8 interstitial 3d metals in Si, and were 0.43 eV (16%) from measured ones on average, and mostly too low.", "formation_energies": "They are VASP's, all lowered by 0.02 eV, which is our DFT code's difference from it on single points at a charge of +1, each with its own elements. That is because VASP's PAW files here are lighter."}, "values": {"host_band_gap_in_HSE06_eV": 2.64, "stable_charges": [2, 1, 0], "transition_levels": [{"charges": "+2/+1", "above_valence_band_eV": 1.21, "below_conduction_band_eV": 1.43}, {"charges": "+1/0", "above_valence_band_eV": 1.5, "below_conduction_band_eV": 1.14}], "formation_energy_with_fermi_level_at_valence_band_top_eV": {"+2": -1.53, "+1": -0.33, "0": 1.17, "-1": 4.46}, "formation_energy_with_fermi_level_in_mid_gap_eV": 0.99, "growth_for_these_energies": {"favours_the_defect": "most", "chemical_potentials_from_elements_at_0_K_eV": {"Ge": 0.0, "Mg": -2.42}, "in_equilibrium_with": ["the phases into which the crystal would decompose, in its place", "elemental Ge", "solid Mg₂GeSe₄ from the Materials Project", "solid MgSe from the Materials Project"]}, "unpaired_electrons": {"+2": 0, "+1": 1, "0": 0}, "capture_of_a_carrier": {"charge_before": 2, "captures": "electron", "zero_phonon_line_eV": 1.43, "relaxation_energy_eV": 0.59, "mean_phonon_energy_meV": 24, "huang_rhys_factor": 24.7, "classical_barrier_to_nonradiative_capture_eV": 0.3, "emission_peak_if_radiative_eV": 0.84, "emission_width_at_300_K_eV": 0.43}}, "bader_charges": {"method": "Bader's partition of r²SCAN's density in our DFT code, on VASP's structures and spins, in units of e. They are usually much smaller than formal charges.", "by_the_cell's_charge": {"+2": {"guest": 1.05, "atom_that_it_replaces": 1.64, "nearest_neighbours": [{"element": "Se", "count": 4, "mean_charge": -0.68, "in_the_perfect_crystal": -1.04}]}, "+1": {"guest": 0.84, "atom_that_it_replaces": 1.64, "nearest_neighbours": [{"element": "Se", "count": 4, "mean_charge": -0.73, "in_the_perfect_crystal": -1.04}]}, "0": {"guest": 0.73, "atom_that_it_replaces": 1.64, "nearest_neighbours": [{"element": "Se", "count": 4, "mean_charge": -0.82, "in_the_perfect_crystal": -1.04}]}}}, "second_code": {"method": "Our DFT code repeated the stable states in r²SCAN as single points on VASP's structures and spins, with its own PAW files and its own energies of the elements. It then searched each for a lower electronic state, with the spin free and the atoms held. The structures, the band edges, any change in a larger supercell and any hydrogen-like estimate are taken from the first calculation, so those aren't checked.", "levels_above_valence_band": {"(+2/+1)": {"VASP_eV": 1.21, "dft_eV": 1.22, "difference_as_percent_of_the_gap": 0.5}, "(+1/0)": {"VASP_eV": 1.5, "dft_eV": 1.52, "difference_as_percent_of_the_gap": 0.6}}, "formation_energy_from_the_elements_in_mid_gap": {"VASP_eV": 3.43, "dft_eV": 3.41, "difference_as_percent": -0.5}, "search_by_charge": {"+2": "It found no state more than 0.05 eV lower.", "+1": "It found no state more than 0.05 eV lower.", "0": "It found no state more than 0.05 eV lower."}}, "g0w0": {"method": "Our DFT code ran G₀W₀ from r²SCAN, without spin–orbit coupling, on the host's own cell, with a k-mesh of 3×3×3, and on the defect's closed shells, with the supercell's 48 sites and one k-point. A closed shell's quasiparticle gives the level with the atoms held, and our own code corrects that for the cell's size, taking its charge as a point. VASP's energy of the relaxation that follows is added where an electron leaves, and subtracted where one arrives. A level that takes several electrons at once is the mean of its steps. These levels weren't converged in the cell's size or checked against measurements, and a d or f level can depend strongly on the functional from which G₀W₀ starts.", "host's_gap_eV": 3.07, "levels": {"(+2/+1)": {"r²SCAN's_level_as_percent_of_HSE06's_gap": 46, "G₀W₀'s_level_above_its_valence_band_eV": 1.54, "as_percent_of_its_gap": 50, "steps": [{"from_charge": 2, "to_charge": 1, "G₀W₀'s_level_with_the_atoms_held_eV": 2.15, "r²SCAN's_relaxation_energy_eV": 0.59, "change_in_a_larger_supercell_eV": -0.02}]}, "(+1/0)": {"r²SCAN's_level_as_percent_of_HSE06's_gap": 57, "G₀W₀'s_level_above_its_valence_band_eV": 1.71, "as_percent_of_its_gap": 56, "steps": [{"from_charge": 0, "to_charge": 1, "G₀W₀'s_level_with_the_atoms_held_eV": 1.28, "r²SCAN's_relaxation_energy_eV": 0.44, "change_in_a_larger_supercell_eV": -0.02}]}}}}, "HSE06": {"method": {"name": "HSE06 supercell at one k-point, with the atoms relaxed from where r²SCAN left them after a search in PBEsol, and corrected for its size, with r²SCAN's changes of energy in a larger supercell of 96 atoms", "program": "Our DFT code, after the semilocal runs in VASP 6.6.1, with our own scripts for the search, the relaxations and the size correction", "known_error": "As it's run here, against 18 measured levels of s and p elements on a site (13 in Si or Ge), this method was 0.08 eV off on average, or 9% of the gap (36% at worst), and mostly too high, where guessing mid-gap is 32% off. That passed our mark. The tests of the method as it's run here weren't blind: the calculation, and our rules for which values count, were refined after results on those cases had been seen, though nothing was fitted to them."}, "values": {"host_band_gap_eV": 2.64, "stable_charges": [2, 1, 0], "transition_levels": [{"charges": "+2/+1", "above_valence_band_eV": 1.32, "below_conduction_band_eV": 1.32}, {"charges": "+1/0", "above_valence_band_eV": 1.52, "below_conduction_band_eV": 1.12}], "capture_of_a_carrier": {"charge_before": 2, "captures": "electron", "zero_phonon_line_eV": 1.32, "relaxation_energy_eV": 0.64, "mean_phonon_energy_meV": 24, "huang_rhys_factor": 26.3, "classical_barrier_to_nonradiative_capture_eV": 0.18, "emission_peak_if_radiative_eV": 0.68, "emission_width_at_300_K_eV": 0.44}}}, "DD-RSH-CAM": {"method": {"name": "DD-RSH-CAM supercell at one k-point, with the atoms relaxed from where r²SCAN left them after a search in PBEsol, and corrected for its size, with r²SCAN's changes of energy in a larger supercell of 96 atoms", "program": "Our DFT code, after the semilocal runs in VASP 6.6.1, with our own scripts for the search, the relaxations and the size correction", "known_error": "As it's run here, against 16 measured levels of s and p elements on a site (13 in Si or Ge), this method was 0.10 eV off on average, or 10% of the gap (42% at worst), and mostly too high, where guessing mid-gap is 31% off. That passed our mark. It gave no value for 2 more. The tests of the method as it's run here weren't blind: the calculation, and our rules for which values count, were refined after results on those cases had been seen, though nothing was fitted to them."}, "values": {"host_band_gap_eV": 3.37, "stable_charges": [2, 1, 0], "transition_levels": [{"charges": "+2/+1", "above_valence_band_eV": 1.78, "below_conduction_band_eV": 1.59}, {"charges": "+1/0", "above_valence_band_eV": 1.96, "below_conduction_band_eV": 1.41}]}}}, "formation_energy_from_the_elements_in_mid_gap": {"about": "The guest comes from its element at 0 K, and any atom that it replaces returns to its own, so no compound limits their chemical potentials. The Fermi level is in the middle of HSE06's gap, and each method has its own lowest charge there. The elements have r²SCAN's structures and magnetic orders in each method, but for weak moments and moves worth under 0.05 eV, and any change that r²SCAN found in a larger supercell is added in each. Unless it's noted otherwise, the r²SCAN and rev-vdW-DF2 values are VASP's, shifted by our DFT code's difference from it on single points in r²SCAN. The HSE06 value comes from the same code and supercells as its levels, with no dispersion forces. The rev-vdW-DF2 value comes from single points in VASP on r²SCAN's structures and spins, at each charge within 0.5 eV of the lowest in r²SCAN. HSE06's and rev-vdW-DF2's formation energies haven't been checked against measurements.", "r²SCAN": {"program": "VASP, shifted towards our DFT code", "charge": 1, "energy_eV": 3.41}, "HSE06": {"program": "our DFT code", "charge": 1, "energy_eV": 3.31, "by_charge_with_fermi_level_at_valence_band_top_eV": {"+2": 0.68, "+1": 1.99, "0": 3.51}}, "rev-vdW-DF2": {"program": "VASP, shifted towards our DFT code", "charge": 1, "energy_eV": 2.91}, "agreement": {"on_the_sign": "they agree", "spread_eV": 0.5, "spread_as_percent_of_the_mean_size": 16}}, "explaining_quantities": {"about": "These are for the first supercell, and the charges that came out stable, except those whose energy is only an estimate. Each functional relaxes from the last one's structure, and stops once it's predicted to gain under 8 meV more (16 in r²SCAN, after its first step), so distances may be a few hundredths of an Å off its own minimum, or still the last one's. One k-point can split bonds that should be equal, by as much as 6% for a soft centre in a narrow gap, and so a splitting of that size doesn't show a real distortion. A guest's move off its site may be false too. Orbitals are Kohn–Sham ones at the supercell's one k-point, which misses the band edges, and count from that functional's own valence-band top with no correction for the cell's charge, so they aren't transition levels. The nearest atoms needn't all be bonded.", "host_band_edges_on_r²SCAN's_structure_with_the_mean_potentials_aligned": {"r²SCAN": {"valence_band_top_eV": 0.0, "conduction_band_bottom_eV": 2.12}, "HSE06": {"valence_band_top_eV": -0.35, "conduction_band_bottom_eV": 2.29}}, "host_static_permittivity_in_r²SCAN_principal_values": [8.8, 8.8, 8.8], "r²SCAN": {"moments_and_shares": "within VASP's atomic spheres", "nearest_atoms_of_the_replaced_atom_Å": {"Se": [2.54, 2.54, 2.54, 2.54]}, "by_charge": {"+2": {"nearest_atoms_Å": {"Se": [2.41, 2.41, 2.41, 2.42]}, "guest_off_its_site_Å": 0.01, "largest_move_of_a_host_atom_Å": 0.14, "the_cell's_moment_μB": 0, "highest_filled_orbital": {"eV": -0.5, "percent_on_the_guest": 0}, "lowest_empty_orbital": {"eV": 1.69, "percent_on_the_guest": 29}}, "+1": {"no_atom_moved_in_this_functional": true, "nearest_atoms_Å": {"Se": [2.55, 2.55, 2.55, 2.56]}, "guest_off_its_site_Å": 0.01, "largest_move_of_a_host_atom_Å": 0.06, "the_cell's_moment_μB": 1, "moment_on_the_guest_μB": 0.17, "highest_filled_orbital": {"eV": 1.06, "percent_on_the_guest": 25}, "lowest_empty_orbital": {"eV": 1.55, "percent_on_the_guest": 26}}, "0": {"nearest_atoms_Å": {"Se": [2.69, 2.69, 2.7, 2.7]}, "guest_off_its_site_Å": 0.02, "largest_move_of_a_host_atom_Å": 0.17, "the_cell's_moment_μB": 0, "highest_filled_orbital": {"eV": 1.14, "percent_on_the_guest": 22}, "lowest_empty_orbital": {"eV": 3.43, "percent_on_the_guest": 28}}}}, "HSE06": {"moments_and_shares": "Hirshfeld's and Voronoi's, in our DFT code", "nearest_atoms_of_the_replaced_atom_Å": {"Se": [2.54, 2.54, 2.54, 2.54]}, "by_charge": {"+2": {"nearest_atoms_Å": {"Se": [2.39, 2.39, 2.4, 2.4]}, "guest_off_its_site_Å": 0.02, "largest_move_of_a_host_atom_Å": 0.16, "the_cell's_moment_μB": 0, "highest_filled_orbital": {"eV": -0.54, "percent_on_the_guest": 0}, "lowest_empty_orbital": {"eV": 2.42, "percent_on_the_guest": 21}}, "+1": {"nearest_atoms_Å": {"Se": [2.54, 2.54, 2.54, 2.54]}, "guest_off_its_site_Å": 0.0, "largest_move_of_a_host_atom_Å": 0.06, "the_cell's_moment_μB": 1, "moment_on_the_guest_μB": 0.17, "highest_filled_orbital": {"eV": 1.29, "percent_on_the_guest": 19}, "lowest_empty_orbital": {"eV": 2.16, "percent_on_the_guest": 20}}, "0": {"nearest_atoms_Å": {"Se": [2.66, 2.66, 2.66, 2.66]}, "guest_off_its_site_Å": 0.01, "largest_move_of_a_host_atom_Å": 0.13, "the_cell's_moment_μB": 0, "highest_filled_orbital": {"eV": 1.36, "percent_on_the_guest": 18}, "lowest_empty_orbital": {"eV": 4.0, "percent_on_the_guest": 25}}}}, "DD-RSH-CAM": {"moments_and_shares": "Hirshfeld's and Voronoi's, in our DFT code", "nearest_atoms_of_the_replaced_atom_Å": {"Se": [2.53, 2.53, 2.53, 2.53]}, "by_charge": {"+2": {"nearest_atoms_Å": {"Se": [2.38, 2.38, 2.38, 2.38]}, "guest_off_its_site_Å": 0.03, "largest_move_of_a_host_atom_Å": 0.16, "the_cell's_moment_μB": 0, "highest_filled_orbital": {"eV": -0.54, "percent_on_the_guest": 0}, "lowest_empty_orbital": {"eV": 3.12, "percent_on_the_guest": 22}}, "+1": {"no_atom_moved_in_this_functional": true, "nearest_atoms_Å": {"Se": [2.54, 2.54, 2.54, 2.54]}, "guest_off_its_site_Å": 0.01, "largest_move_of_a_host_atom_Å": 0.06, "the_cell's_moment_μB": 1, "moment_on_the_guest_μB": 0.18, "highest_filled_orbital": {"eV": 1.45, "percent_on_the_guest": 20}, "lowest_empty_orbital": {"eV": 2.79, "percent_on_the_guest": 21}}, "0": {"nearest_atoms_Å": {"Se": [2.66, 2.66, 2.66, 2.66]}, "guest_off_its_site_Å": 0.02, "largest_move_of_a_host_atom_Å": 0.15, "the_cell's_moment_μB": 0, "highest_filled_orbital": {"eV": 1.53, "percent_on_the_guest": 18}, "lowest_empty_orbital": {"eV": 4.61, "percent_on_the_guest": 27}}}}}, "structure": {"host": {"relaxed_in": "r²SCAN", "relaxed_by": "our DFT code", "cell": {"a": 5.738}, "sites": [["Mg", "1a", 0, 0, 0], ["Zn", "3c", 0, 0.5, 0.5], ["Se", "4e", 0.2562, 0.2562, 0.2562]], "starting_structure": "an ordered model of a disordered alloy, made by putting other elements into a structure from the Materials Project or the Crystallography Open Database and relaxing it with the learned potential PET-OMat"}, "defect_in_r²SCAN": {"supercell_vectors_Å": [[-5.738, -5.738, 5.738], [-5.738, 5.738, 5.738], [-5.738, 0.0, -11.475]], "the_16_nearest_atoms_from_the_guest_by_charge_Å": {"+2": [["Se", 1.39, 1.39, 1.39], ["Se", -1.4, 1.39, -1.39], ["Se", -1.39, -1.39, 1.39], ["Se", 1.4, -1.39, -1.39], ["Zn", -0.09, -2.88, -2.88], ["Zn", -2.89, -2.88, -0.1], ["Zn", 0.1, -2.89, 2.88], ["Zn", -2.89, 0.07, 2.89], ["Zn", 2.9, 2.88, -0.07], ["Zn", 2.9, -2.89, 0.1], ["Zn", -0.07, 2.88, 2.91], ["Zn", 0.07, 2.88, -2.91], ["Zn", 2.89, 0.08, -2.9], ["Zn", -2.91, 2.88, 0.07], ["Zn", 2.9, -0.1, 2.9], ["Zn", -2.9, -0.1, -2.9]], "+1": [["Se", 1.48, 1.46, 1.48], ["Se", -1.48, 1.46, -1.48], ["Se", -1.47, -1.48, 1.47], ["Se", 1.47, -1.48, -1.47], ["Zn", 2.89, 2.87, -0.04], ["Zn", -2.9, 2.87, 0.03], ["Zn", -0.03, 2.87, 2.89], ["Zn", -0.05, -2.89, -2.88], ["Zn", 0.05, -2.89, 2.88], ["Zn", 0.03, 2.87, -2.9], ["Zn", -2.89, 0.03, 2.88], ["Zn", 2.89, 0.03, -2.89], ["Zn", -2.88, -2.89, -0.06], ["Zn", 2.89, -2.89, 0.05], ["Zn", 2.9, -0.06, 2.89], ["Zn", -2.9, -0.06, -2.89]], "0": [["Se", -1.54, -1.58, 1.54], ["Se", 1.54, -1.58, -1.54], ["Se", -1.57, 1.54, -1.56], ["Se", 1.56, 1.55, 1.57], ["Zn", 2.88, -0.03, -2.87], ["Zn", 0.01, 2.88, -2.89], ["Zn", -2.88, -0.03, 2.89], ["Zn", 2.9, 2.88, 0.0], ["Zn", -2.9, 2.88, 0.0], ["Zn", 0.0, 2.89, 2.9], ["Zn", 2.89, -0.02, 2.9], ["Zn", -2.9, -0.03, -2.9], ["Zn", -2.89, -2.91, -0.01], ["Zn", -0.01, -2.92, -2.89], ["Zn", 0.01, -2.91, 2.9], ["Zn", 2.89, -2.92, 0.01]]}}}, "notes": {"on all the methods": ["Charges from +2 to −4 were calculated, in a supercell of 48 atoms whose images lie 9.9 Å apart. There, at one mean-value k-point, away from Γ, VASP relaxed 44 defect structures with PBEsol, and then, with r²SCAN, the best at each charge that the defect held. A relaxation stops, often at its first step in the second functional, once it is predicted to gain under 4 meV more in the first or 8 meV in the second (16 after its first step), and that gain is counted. One that runs out of steps may have up to 50 meV left. The size correction (after Kumagai and Oba) uses a static permittivity of 8.8. Of the structures in PBEsol, 12 began from random distortions, at charges of +2, +1 and 0. Where PBEsol left other forms near the best there, the lowest few were relaxed in r²SCAN too. Last, six in PBEsol began from the best structure of a nearby charge. That stage found no clearly lower state that is counted.", "Only the nearest neighbours are listed, so longer bonds may be left out.", "Every value leaves out spin–orbit coupling, which in r²SCAN narrows the host's gap by 0.12 eV (6%).", "The host was relaxed with its symmetry kept. On a coarser k-mesh that both codes took, VASP's gap with the supercell's PAW files differs from our DFT code's in HSE06 by −0.017 eV (−0.7%), and in DD-RSH-CAM by −0.040 eV (−1.2%).", "DD-RSH-CAM's share of exact exchange comes from the electronic permittivity in r²SCAN, and wasn't made self-consistent. Fitted to the screening in the random-phase approximation on r²SCAN's bands, its inverse range is 1.21 Å⁻¹.", "The search can still miss a lower structure. In 91 settled defects of a random sample, twelve further random starting structures at each charge that they held lowered the least energy at some Fermi level by over 0.1 eV in 11, in r²SCAN's first supercell. The median of those falls was 0.4 eV (17% of the gap), and the largest 1.9 eV. Counting unstable charges too, 27 of 424 states fell by over 0.1 eV. This record's values include no such further random structures.", "To scale any error here, 0.1 eV is 3.8% of this crystal's gap in HSE06. The tests and other runs of ours that the methods' notes cite mostly used earlier builds of the programs."], "on r²SCAN": ["Aligned by the mean electrostatic potential, HSE06's valence-band top lies 0.35 eV below r²SCAN's, and its conduction-band bottom 0.17 eV above r²SCAN's, whose gap is 2.12 eV with the supercell's settings. Unless it is said below, a deep level stays put while those edges move, so its depth changes by that edge's shift.", "With r²SCAN, VASP also relaxed the states that are stable or nearly so in a larger supercell, of 96 atoms whose images lie 14.1 Å apart, and corrected them likewise. That changed their energies by 0.00 eV at +2, −0.02 eV at +1 and −0.04 eV at 0. The results include those changes, while the structures and the relaxation that follows a capture are the first cell's. Any other charge takes the change of the nearest one that was repeated. Counting from the valence-band top, the first cell alone gave (+2/+1) at 1.22 eV; (+1/0) at 1.52 eV.", "At a charge of +2, it has 4 Se at 2.41 Å, where Mg had 4 Se at 2.55 Å. At a charge of +1, with one unpaired electron and 90% of the atoms' spin on one Ge and four Se, it has 4 Se at 2.55 Å, where Mg had 4 Se at 2.55 Å. At a charge of 0, it has 4 Se at 2.70 Å, where Mg had 4 Se at 2.55 Å.", "These energies put the crystal 14 meV per atom above its competing phases of other formulas, which is within the functional's error, so it is taken as level with them, which narrows the chemical potentials' range or fixes them.", "At a charge of +2 the defect can capture an electron from the conduction-band bottom, which frees 1.43 eV. The atoms then move, by 3.1 amu^½ Å in mass-weighted distance, and give 0.59 eV to phonons, so the emission peaks at 0.84 eV. Of that relaxation, 0.09 eV is the correction for the cell's size, mostly for the ions' polarisation beyond it. The motion and its forces are only those within the cell. By the forces that set off that motion, the phonons' mean energy is 24 meV, and so the Huang–Rhys factor is 25. That makes the band 0.28 eV wide at half its height in the cold, and 0.43 eV at 300 K. The two states' parabolas cross 0.30 eV up, which is the classical barrier to capture without light. Any error in HSE06's gap passes into these energies. Stiff modes rule the phonons' mean energy, so the Huang–Rhys factor is a lower bound. In our tests of an earlier version of this method in GaN, emission peaks were 0.15 to 0.9 eV too low, or 4 to 26% of its gap.", "With the Fermi level at the valence-band top, the formation energy is 7.49 eV at a charge of −2, 11.09 eV at −3 and 14.15 eV at −4. By these runs those charges are never stable, and in a larger cell the defect may not keep them.", "With the Fermi level less than 0.77 eV above the valence-band top its energy is below zero, so it would form until it had pushed the Fermi level back.", "HSE06 often makes so wide a gap too narrow, by a few tenths of an eV or, in the widest, by over 2 eV, so levels may lie further from one edge or both than is given, and one just inside the true gap may be missed. The edges' error also passes into the formation energies of charged states, and of those with a shallow or localised carrier.", "The chemical potentials rest on energies at 0 K in r²SCAN, by our DFT code, of the elements, the host and any competing phases, each relaxed within its symmetry and searched for lower magnetic states in small cells. Those phases were picked from lists of known and predicted crystals by earlier calculations and learned potentials' estimates, so one may have been missed. Unmeasured cells that seem to be only the host with a little of the guest weren't counted."], "on HSE06": ["Our DFT code then relaxed the perfect cell and seven of the defect's structures in HSE06, on the same lattice. The perfect cell's atoms hardly moved. The valence-band top and the gap of 2.64 eV are HSE06's by our DFT code for the crystal's own cell, whose atoms were relaxed likewise, but on a k-mesh and with its symmetry kept. That hardly changed the gap.", "At each structure's end our DFT code searched for a lower electronic state, with the net spin free. The atoms were held in that search, so it can miss a state that is lower only once they have moved. For the states that count it found none more than 0.03 eV lower.", "With r²SCAN, VASP also relaxed the states that are stable or nearly so in a larger supercell, of 96 atoms whose images lie 14.1 Å apart, and corrected them likewise. That changed their energies by 0.00 eV at +2, −0.02 eV at +1 and −0.04 eV at 0. HSE06 wasn't run in that cell, and its energies at those charges are given the same changes. Any other charge takes the change of the nearest one that was repeated.", "As the Fermi level rises through the gap, the defect's charge goes from +2 to +1, then 0. (+2/+1) lies 1.32 eV above the valence-band top and 1.32 eV below the conduction-band bottom. (+1/0) lies 1.52 eV above the valence-band top and 1.12 eV below the conduction-band bottom. No negative state was found to be stable in the gap.", "Counting from the valence-band top, the study from r²SCAN's energies, in the same gap, has (+2/+1) at 1.20 eV; (+1/0) at 1.50 eV.", "At a charge of +2, it has 4 Se at 2.39 Å, where Mg had 4 Se at 2.55 Å. At a charge of +1, with one unpaired electron and 81% of the atoms' spin on one Ge and four Se, it has 4 Se at 2.54 Å, where Mg had 4 Se at 2.55 Å. At a charge of 0, it has 4 Se at 2.66 Å, where Mg had 4 Se at 2.55 Å.", "The defect's own relaxation in HSE06 gained 0.01 eV at +2, 0.00 eV at +1, 0.01 eV at 0, 0.01 eV at −1, 0.02 eV at −2, 0.03 eV at −3 and 0.04 eV at −4.", "At a charge of +2 the defect can capture an electron from the conduction-band bottom, which frees 1.32 eV. The atoms then move, by 3.3 amu^½ Å in mass-weighted distance, and give 0.64 eV to phonons, so the emission peaks at 0.68 eV. Of that relaxation, 0.09 eV is the correction for the cell's size, mostly for the ions' polarisation beyond it. The motion and its forces are only those within the cell. By the forces that set off that motion, the phonons' mean energy is 24 meV, and so the Huang–Rhys factor is 26. That makes the band 0.29 eV wide at half its height in the cold, and 0.44 eV at 300 K. The two states' parabolas cross 0.18 eV up, which is the classical barrier to capture without light. Any error in HSE06's gap passes into these energies. Stiff modes rule the phonons' mean energy, so the Huang–Rhys factor is a lower bound. This hybrid's light, as it's calculated here, wasn't checked against measurement.", "The charge +1 is stable by only 0.10 eV, which is within this method's error, so it may not be stable at all. HSE06 often makes so wide a gap too narrow, by a few tenths of an eV or, in the widest, by over 2 eV, so levels may lie further from one edge or both than is given, and one just inside the true gap may be missed."], "on DD-RSH-CAM": ["Our DFT code then relaxed the perfect cell and seven of the defect's structures in DD-RSH-CAM, on the same lattice. The perfect cell's atoms moved by up to 0.02 Å, which gained 0.03 eV, and the defect's structures were given the same moves beforehand. The valence-band top and the gap of 3.37 eV are DD-RSH-CAM's by our DFT code for the crystal's own cell, whose atoms were relaxed likewise, but on a k-mesh and with its symmetry kept. That widened the gap by 0.01 eV. DD-RSH-CAM's share of exact exchange falls from 100% at short range to 17% at long range, which is the inverse of the crystal's electronic permittivity, and is half way between at 0.4 Å.", "At each structure's end our DFT code searched for a lower electronic state, with the net spin free. The atoms were held in that search, so it can miss a state that is lower only once they have moved. For the states that count it found none more than 0.03 eV lower.", "With r²SCAN, VASP also relaxed the states that are stable or nearly so in a larger supercell, of 96 atoms whose images lie 14.1 Å apart, and corrected them likewise. That changed their energies by 0.00 eV at +2, −0.02 eV at +1 and −0.04 eV at 0. DD-RSH-CAM wasn't run in that cell, and its energies at those charges are given the same changes. Any other charge takes the change of the nearest one that was repeated.", "No negative state was found to be stable in the gap (though the crossing (0/−1) lies only 0.32 eV inside the conduction band).", "Counting from the valence-band top, the study from r²SCAN's energies, in HSE06's gap of 2.6 eV, has (+2/+1) at 1.20 eV; (+1/0) at 1.50 eV. That puts (+2/+1) 1.43 eV and (+1/0) 1.14 eV below HSE06's conduction-band bottom.", "At a charge of +2, it has 4 Se at 2.38 Å, where Mg had 4 Se at 2.53 Å. At a charge of +1, with one unpaired electron and 82% of the atoms' spin on one Ge and four Se, it has 4 Se at 2.54 Å, where Mg had 4 Se at 2.53 Å. At a charge of 0, it has 4 Se at 2.66 Å, where Mg had 4 Se at 2.53 Å.", "At a charge of −2 it can rearrange, but the best such structure that was found misses being stable by 0.66 eV where it comes nearest: it has 4 Se at 2.65 to 3.16 Å and 2 Zn at 2.72 Å, where Mg had 4 Se at 2.53 Å, and lies 0.7 Å off the site, and 2 Zn atoms have moved 0.9 to 1.0 Å towards the defect's site.", "The defect's own relaxation in DD-RSH-CAM gained 0.01 eV at +2, 0.00 eV at +1, 0.00 eV at 0, 0.01 eV at −1, 0.05 eV at −2, 0.09 eV at −3 and 0.16 eV at −4.", "Of that relaxation, 0.13 eV is the correction for the cell's size, mostly for the ions' polarisation beyond it. The motion and its forces are only those within the cell. By the forces that set off that motion, the phonons' mean energy is 22 meV, and so the Huang–Rhys factor is 31. That makes the band 0.29 eV wide at half its height in the cold, and 0.46 eV at 300 K. The two states' parabolas cross 0.43 eV up, which is the classical barrier to capture without light. Any error in DD-RSH-CAM's gap passes into these energies. Stiff modes rule the phonons' mean energy, so the Huang–Rhys factor is a lower bound. This hybrid's light, as it's calculated here, wasn't checked against measurement.", "The charge +1 is stable by only 0.09 eV, which is within this method's error, so it may not be stable at all."]}, "run_times": ["HSE06 single point, with a search for lower states, in our DFT code, 2 runs (48 atoms): 113 to 166 s each on 8 vCPUs (AMD EPYC).", "HSE06 relaxation, with a search for lower states, in our DFT code, 8 runs (48 atoms): 54 to 643 s each on 8 vCPUs (AMD EPYC, Intel Xeon).", "HSE06 band edges of the host in our DFT code (8 atoms): 8 s on 16 vCPUs (AMD EPYC).", "HSE06 relaxation of the host's own cell in our DFT code (8 atoms): 14 s on 8 vCPUs (AMD EPYC).", "HSE06 band edges of the host in our DFT code (8 atoms): 13 s on 8 vCPUs (AMD EPYC).", "DD-RSH-CAM single point, with a search for lower states, in our DFT code, 2 runs (48 atoms): 151 to 187 s each on 8 vCPUs (AMD EPYC, Intel Xeon).", "DD-RSH-CAM relaxation, with a search for lower states, in our DFT code, 9 runs (48 atoms): 108 to 1,094 s each on 8 vCPUs (AMD EPYC, Intel Xeon).", "DD-RSH-CAM band edges of the host in our DFT code (8 atoms): 13 s on 16 vCPUs (AMD EPYC).", "DD-RSH-CAM relaxation of the host's own cell in our DFT code (8 atoms): 32 s on 8 vCPUs (Intel Xeon).", "DD-RSH-CAM band edges of the host in our DFT code (8 atoms): 18 s on 8 vCPUs (Intel Xeon).", "HSE06 single point of a reference in our DFT code, 2 runs (2 atoms): 16 to 17 s each on 8 vCPUs (AMD EPYC).", "r²SCAN single point, with a search for lower states, in our DFT code, 4 runs (48 atoms): 40 to 129 s each on 8 vCPUs (AMD EPYC, Intel Xeon).", "r²SCAN single point of a reference in our DFT code, 2 runs (2 atoms): 3 s each on 8 vCPUs (AMD EPYC).", "G₀W₀ of the host in our DFT code (8 atoms): 21 s on 16 vCPUs (Intel Xeon).", "G₀W₀ of a doped supercell in our DFT code, 2 runs (48 atoms): 142 to 151 s each on 16 vCPUs (AMD EPYC)."]}